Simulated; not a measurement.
{"formula": "MgGa2SnO6", "space_group": "R3", "property": "Seebeck coefficient against doping and temperature", "of": {"carriers": "electrons"}, "method": {"name": "Boltzmann equation at a constant relaxation time, on HSE06's bands with spin–orbit coupling, as our own script fitted them to its levels and r²SCAN's", "program": "The DFT code and BoltzTraP2 26.3.1", "known_error": "In our only tests with gaps over 1 eV in r²SCAN, on three oxides and TiCoSb, whose gaps reach 2.2 eV, it fell short of all 14 measured coefficients, typically by a third."}, "notes": ["BoltzTraP2 interpolated the bands from 236 k-points that symmetry leaves distinct, and misses further points near the edges by about 2 meV.", "Each mass is that of one parabolic band with as many electrons and the same conductivity or Seebeck coefficient.", "The values without an axis are for grains of all orientations side by side.", "While one sign of carrier conducts, the coefficient depends on how the relaxation time changes with energy, and not on its length. The second set of values has scattering in proportion to the density of states, which in doped crystals missed measurements by more, nearly always falling short, and sometimes had the wrong sign.", "The highest power factor is sought among the dopings of 10¹⁷ to 10²¹ per cm³ that give the coefficient the carriers' own sign, and leave the Fermi level within 0.5 eV of the gap.", "Doping only moves the Fermi level in the static crystal's bands, which is crude at 10²¹ per cm³. Phonon drag and polarons are left out, and whether the crystal can be so doped or so heated isn't calculated.", "The remaining notes are on the crystal's structure and ground state.", "The gap in r²SCAN is typically 20 to 30% too narrow, by our tests."], "caution": "Some of these results are doubtful; see the notes after them.", "values": {"net_doping_per_cm3": [1e+18, 1e+19, 1e+20, 1e+21], "seebeck_coefficient_microvolt_per_K": {"300 K": [-329, -148, -40, null], "600 K": [-419, -227, -78, null], "900 K": [-472, -278, -110, null]}, "seebeck_coefficient_with_scattering_by_density_of_states_microvolt_per_K": {"300 K": [-281, -110, -23, null], "600 K": [-370, -182, -47, null], "900 K": [-422, -229, -72, null]}, "seebeck_coefficient_by_axis_microvolt_per_K": {"a": {"300 K": [-329, -148, -40, null], "600 K": [-419, -227, -78, null], "900 K": [-473, -278, -111, null]}, "c": {"300 K": [-329, -148, -40, null], "600 K": [-419, -227, -77, null], "900 K": [-472, -278, -110, null]}}, "conductivity_over_relaxation_time_1e18_per_ohm_m_s": {"300 K": [0.1, 0.98, 9.0, null], "600 K": [0.097, 0.96, 8.9, null], "900 K": [0.094, 0.93, 8.8, null]}, "conductivity_over_relaxation_time_by_axis_1e18_per_ohm_m_s": {"a": {"300 K": [0.1, 1.0, 9.2, null], "600 K": [0.098, 0.97, 9.1, null], "900 K": [0.095, 0.94, 8.9, null]}, "c": {"300 K": [0.097, 0.96, 8.8, null], "600 K": [0.094, 0.93, 8.7, null], "900 K": [0.091, 0.91, 8.5, null]}}, "fermi_level_above_the_conduction_band_bottom_eV": {"300 K": [-0.03, 0.05, 0.27, null], "600 K": [-0.12, 0.01, 0.26, null], "900 K": [-0.23, -0.04, 0.24, null]}, "conductivity_mass_in_electron_masses": {"300 K": [0.28, 0.29, 0.31, null], "600 K": [0.29, 0.29, 0.32, null], "900 K": [0.3, 0.3, 0.32, null]}, "seebeck_mass_in_electron_masses": {"300 K": [0.28, 0.28, 0.29, null], "600 K": [0.28, 0.28, 0.29, null], "900 K": [0.28, 0.28, 0.29, null]}, "highest_power_factor_over_relaxation_time_1e10_W_per_m_K2_s": {"300 K": 2.2, "600 K": 6.0, "900 K": 11}, "doping_at_that_power_factor_per_cm3": {"300 K": 1e+19, "600 K": 4e+19, "900 K": 7e+19}, "seebeck_coefficient_at_that_power_factor_microvolt_per_K": {"300 K": -130, "600 K": -132, "900 K": -134}, "gap_of_these_bands_eV": 4.29}, "structure": {"cell": {"a": 5.12, "c": 13.753}, "sites": [["Mg", "3a", 0, 0, 0], ["Ga", "3a", 0, 0, 0.2129], ["Ga", "3a", 0, 0, 0.7105], ["Sn", "3a", 0, 0, 0.5014], ["O", "9b", 0.0378, 0.3553, 0.7733], ["O", "9b", 0.0427, 0.6855, 0.2727]], "relaxed_in": "r²SCAN", "starting_structure": "a calculated one from the Alexandria database"}, "ground_state": {"method": "r²SCAN", "program": "dft", "energy_above_hull_meV_per_atom": 59, "magnetic_order": "none"}, "notes_on_the_results": {"notes": ["The bands are r²SCAN's, corrected by a fit to HSE06's own levels at 46 k-points. Near the edges the fit misses a point that is left out of it by about 5 meV, on average.", "The bands have a gap of 4.29 eV, against a gap of 3.28 eV in r²SCAN with spin–orbit coupling.", "Within 0.3 eV of their bottom, the conduction bands have minima at Γ (one valley).", "A null Seebeck coefficient at one doping is where the Fermi level would lie over 0.5 eV beyond the gap, which wasn't calculated."]}, "run_times": {"this_property": ["r²SCAN+SOC single point with band energies, 5 runs (10 atoms, 98 k-points): from 8 s (bands at 27 k-points) to 32 s (bands at 106 k-points) on 16 vCPUs (Intel Xeon), summing to 94 s.", "r²SCAN+SOC single point with band energies (10 atoms, 98 k-points, bands at 4 k-points): 11 s on 4 vCPUs (AMD EPYC).", "Gaussian-process model of a hybrid's correction to the bands, 3 runs: 2 to 3 s each on 4 vCPUs (AMD EPYC), summing to 7 s.", "HSE06+SOC single point with band energies, 2 runs (10 atoms, 50 k-points, light settings): 57 s (bands at 20 k-points) and 2.0 min (bands at 16 k-points) on 16 vCPUs.", "BoltzTraP2, band interpolation and Boltzmann transport (10 atoms, 20 bands, 236 irreducible k-points): 15 s on 4 vCPUs (AMD EPYC).", "BoltzTraP2, band interpolation and search for valleys (10 atoms, 20 bands, 236 irreducible k-points): 6 s on 4 vCPUs (AMD EPYC).", "Together these used 75 vCPU-minutes."]}}